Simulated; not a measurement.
{"formula": "Pt3Ge2", "space_group": "Cmcm", "property": "plasma frequency and Fermi velocity", "method": {"name": "r²SCAN", "program": "The DFT code and BoltzTraP2 26.3.1", "known_error": "In our tests on 28 metals, its plasma frequencies missed the measured ones by 13% in the median and were mostly too high, most of all in the magnets Fe and FeSn, at 1.7 and 2.6 times the measured."}, "notes": ["BoltzTraP2 interpolated the bands from 561 irreducible k-points. The sums over the Fermi surface are at 300 K, without spin–orbit coupling. The plasma frequency is Drude's, unscreened. All electrons are taken to have one mean free path λ, which isn't calculated. Correlations that make electrons heavier are left out.", "The remaining notes are on the crystal's structure and ground state.", "A measured crystal that otherwise matches it is reported with a distortion to a lower symmetry, which the calculated one lacks."], "values": {"plasma_frequency_eV": 5.24, "rms_fermi_velocity_1e5_m_per_s": 6.94, "resistivity_times_mean_free_path_1e-16_ohm_m2": 13.3, "lowest_plasma_frequency_eV": 4.42, "highest_plasma_frequency_eV": 6.53, "resistivity_times_mean_free_path_along_best_axis_1e-16_ohm_m2": 9.25, "resistivity_times_mean_free_path_along_worst_axis_1e-16_ohm_m2": 17.1}, "structure": {"cell": {"a": 3.478, "b": 12.238, "c": 7.605}, "sites": [["Pt", "4c", 0, 0.4653, 0.25], ["Pt", "8f", 0, 0.34, 0.5585], ["Ge", "4a", 0, 0, 0], ["Ge", "4c", 0, 0.2567, 0.25]], "relaxed_in": "r²SCAN", "starting_structure": "a calculated one from the Materials Project"}, "ground_state": {"method": "r²SCAN", "program": "dft", "energy_above_hull_meV_per_atom": 10, "magnetic_order": "none"}, "notes_on_the_results": {"notes": ["The plasma frequency is 6.53 eV along a, 4.51 along c and 4.42 along b, with a root mean square of 5.24.", "The resistivity times λ is 9.25 × 10⁻¹⁶ Ω m² along a, 17.0 along c and 17.1 along b, with a harmonic mean of 13.3."]}, "run_times": {"this_property": ["r²SCAN single point with band energies, 5 runs (10 atoms, 288 k-points): from 11 s (bands at 96 k-points) to 31 s (bands at 561 k-points) on 16 vCPUs, summing to 97 s.", "BoltzTraP2, band interpolation and Boltzmann transport, 3 runs (10 atoms, 6 bands): from 6 s (96 irreducible k-points) to 7 s (561 irreducible k-points) on 4 vCPUs (Intel Xeon), summing to 20 s.", "Together these used 27 vCPU-minutes."]}}